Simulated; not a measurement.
{"material": "amorphous Hf₃₅Ta₂₄Si₂₂La₁₉ oxide", "family": "amorphous high-κ oxides", "design": {"base": "Hf", "second": "Si", "second_percent": 22, "third": "La", "third_percent": 19, "fourth": "Ta", "fourth_percent": 24, "nitrogen": 0}, "nominal_atomic_percent": {"Hf": 11.57, "La": 6.28, "O": 66.94, "Si": 7.27, "Ta": 7.93}, "method": "One cell of this glass, which learned potentials quenched from the melt and DFT then relaxed. One cell's values scatter about the glass's. Springs kept the hot anions from pairing. So fast a quench leaves more disorder than a real glass has, and the composition may really crystallise or unmix. VASP then calculated the cells in r²SCAN+rVV10 at one k-point, without spin. A cell counts as relaxed if no force is over 0.15 eV/Å. A learned potential proposes how the ions follow a strain or a field, and directions in which it slides are pinned. That can leave one cell's modulus a fifth too high. The moduli are Voigt's averages, an upper bound. Neighbours are counted within 1.32 times the cation's usual distance to its three nearest anions, and their means are over the cations. The mean bond length averages each kind of bond's median. The formation energy is from the elements' crystals and molecules, whose runs had their own cutoff and k-meshes, with no correction. The electrons' responses are plain r²SCAN's. The spectrum is of independent electrons on a finer mesh, with the empty bands raised by HSE06's shift. Tauc's line is fitted where α is 30,000 to 200,000 per cm, and no gap is given where it ends well below the cells' lowest transitions. The index is at 633 nm, from ε∞ in a finite field, with that spectrum's dispersion.", "check_against_measurements": {"summary": "Against measurements on dense films and bulk glasses of oxides and oxynitrides, this method's mean error, and its root-mean-square error in a change, were: density 1% low and 5% (45 cases); Young's modulus 18% low and 21% (29 cases); index 1% high and 3% (34 cases); dielectric constant κ 3% low and 37% (76 cases); Tauc gap 13% low and 23% (31 cases, and 1 with no value). Over amorphous materials of all sorts, they were 1% high and 2% for 50 bond lengths, and 1% high and 13% for 53 coordination numbers. No formation energy or thermal conductivity was compared.", "properties": {"density": {"bar": "met", "least_change_taken_as_resolved": "12%"}, "Young's modulus": {"bar": "missed, with an error in a change of 21% (23% among films), against a bar of 11% and 64% for predicting no change", "least_change_taken_as_resolved": "26%"}, "refractive index": {"bar": "missed, with an error in a change of 4.1% among films, against a bar of 3.5% and 19% for predicting no change", "least_change_taken_as_resolved": "7%"}, "dielectric constant κ": {"bar": "missed, with an error in a change of 37% (45% among films), against a bar of 15% and 90% for predicting no change", "least_change_taken_as_resolved": "57%"}, "Tauc gap": {"bar": "missed, with an error in a change of 23%, against a bar of 9% and 39% for predicting no change", "least_change_taken_as_resolved": "26%"}, "mean bond length": {"bar": "missed, with an error in a change of 2.7% among films, against a bar of 2% and 22% for predicting no change", "least_change_taken_as_resolved": "4%"}, "mean coordination number": {"bar": "missed, with an error in a change of 13% (15% among films), against a bar of 10% and 69% for predicting no change", "least_change_taken_as_resolved": "17%"}}}, "atoms_in_the_cell": {"Hf": 11, "La": 6, "O": 65, "Si": 7, "Ta": 8}, "density_g_per_cm3": 7.202, "mean_coordination": 5.938, "mean_bond_length_angstrom": 2.119, "formation_energy_ev_per_atom": -3.406, "failures": ["It gave no elastic constants. They came out unstable, which this method's noise can cause."], "structure_from_the_learned_potential": {"cubic_cell_side_angstrom": 10.895, "positions_angstrom": {"Hf": [[1.761, 2.768, 1.261], [4.224, 0.676, 0.619], [1.19, 2.885, 5.534], [8.528, 3.882, 4.514], [2.952, 5.893, 6.541], [2.251, 5.191, 9.845], [2.328, 2.154, 8.291], [10.329, 5.385, 1.488], [5.196, 2.768, 5.743], [9.516, 1.549, 1.707], [2.708, 6.59, 1.885]], "La": [[6.254, 3.663, 1.719], [10.019, 3.121, 9.359], [8.272, 9.649, 4.113], [1.657, 9.553, 5.985], [7.131, 6.249, 10.023], [8.639, 9.754, 8.127]], "O": [[7.09, 2.962, 5.433], [10.522, 1.009, 10.704], [6.058, 1.447, 0.489], [4.698, 6.855, 6.324], [0.392, 5.608, 9.358], [10.188, 9.355, 9.914], [3.443, 8.234, 2.602], [5.154, 1.039, 6.86], [9.928, 0.114, 3.373], [6.822, 2.411, 9.032], [7.16, 6.371, 7.287], [5.504, 4.003, 7.26], [3.756, 9.388, 7.559], [9.062, 10.732, 5.972], [0.618, 0.869, 5.972], [2.339, 6.876, 8.336], [6.46, 8.85, 6.906], [0.91, 6.638, 2.873], [9.361, 5.52, 5.958], [8.513, 5.197, 0.793], [4.847, 2.916, 3.695], [1.647, 4.931, 0.994], [1.696, 8.775, 9.952], [0.694, 1.384, 2.353], [1.16, 4.93, 5.704], [5.436, 4.479, 10.368], [9.902, 2.581, 5.423], [0.754, 3.091, 7.527], [8.339, 2.239, 0.133], [10.557, 3.378, 1.155], [9.304, 7.135, 8.347], [9.563, 1.298, 7.894], [4.168, 9.854, 10.376], [3.117, 6.786, 10.823], [3.746, 2.626, 1.266], [8.575, 4.681, 8.468], [10.474, 7.218, 0.321], [6.023, 6.337, 1.404], [4.068, 9.579, 4.797], [9.992, 5.111, 3.51], [5.953, 8.656, 2.986], [3.875, 5.2, 2.712], [8.563, 7.745, 2.352], [4.074, 1.866, 9.399], [0.329, 9.794, 1.409], [7.138, 5.116, 3.506], [7.862, 8.36, 10.574], [3.25, 4.297, 8.318], [3.785, 4.466, 5.262], [1.903, 7.202, 5.416], [2.192, 0.733, 0.463], [7.443, 10.866, 9.575], [10.209, 7.999, 4.897], [0.267, 8.603, 7.62], [5.203, 7.446, 9.192], [1.53, 0.361, 8.705], [2.107, 3.301, 3.534], [1.657, 3.129, 10.075], [2.932, 2.215, 6.318], [6.949, 7.347, 4.871], [4.413, 10.722, 2.376], [8.345, 2.682, 2.881], [8.585, 10.494, 1.369], [1.572, 10.085, 3.8], [6.4, 10.72, 4.909]], "Si": [[6.243, 7.276, 6.321], [3.591, 3.964, 3.707], [0.534, 10.684, 2.802], [9.935, 1.158, 6.331], [4.459, 9.332, 3.169], [7.214, 1.374, 10.241], [8.738, 5.879, 7.418]], "Ta": [[6.914, 6.913, 2.87], [5.194, 3.331, 8.949], [5.23, 10.204, 6.208], [0.289, 7.586, 9.166], [0.175, 6.417, 4.672], [9.238, 8.836, 0.751], [3.697, 8.429, 9.267], [0.923, 10.614, 10.379]]}}, "structure_relaxed_by_dft": {"cubic_cell_side_angstrom": 10.812, "positions_angstrom": {"Hf": [[1.745, 2.76, 1.19], [4.198, 0.652, 0.611], [1.232, 2.712, 5.431], [8.436, 3.908, 4.543], [3.094, 5.724, 6.454], [2.263, 5.12, 9.688], [2.42, 2.034, 8.175], [10.337, 5.503, 1.557], [5.311, 2.346, 5.658], [9.416, 1.692, 1.688], [2.917, 6.433, 1.836]], "La": [[6.088, 3.643, 1.743], [9.985, 3.052, 9.146], [7.67, 10.1, 3.805], [1.535, 9.303, 5.776], [6.98, 6.296, 10.024], [8.569, 9.69, 7.945]], "O": [[7.193, 2.783, 5.492], [10.448, 1.109, 10.614], [6.05, 1.405, 0.506], [4.775, 6.748, 6.085], [0.38, 5.582, 9.289], [10.059, 9.342, 9.842], [3.356, 8.176, 2.518], [5.098, 0.916, 7.242], [9.77, 0.177, 3.347], [6.85, 2.312, 8.924], [7.103, 6.38, 7.193], [5.505, 3.774, 7.111], [3.586, 9.27, 7.497], [8.764, 10.698, 5.768], [0.534, 0.735, 5.814], [2.402, 6.759, 8.224], [6.388, 8.868, 6.653], [1.033, 6.469, 2.786], [9.304, 5.373, 6.039], [8.282, 5.72, 1.419], [4.868, 2.712, 3.654], [1.758, 4.901, 0.923], [1.655, 8.668, 9.973], [0.616, 1.472, 2.328], [1.21, 4.794, 5.712], [5.456, 4.439, 10.233], [9.884, 2.561, 5.272], [0.842, 2.952, 7.414], [8.269, 2.399, 0.123], [10.433, 3.541, 1.11], [9.176, 7.136, 8.336], [9.479, 1.244, 7.709], [4.129, 9.75, 10.286], [3.232, 6.705, 10.664], [3.726, 2.612, 1.262], [8.433, 4.722, 8.59], [10.29, 7.222, 0.324], [5.783, 6.349, 1.484], [4.007, 9.392, 4.779], [9.935, 5.096, 3.532], [5.901, 8.566, 2.989], [3.949, 5.012, 2.756], [8.562, 8.107, 2.482], [4.046, 1.85, 9.445], [0.199, 9.795, 1.387], [6.96, 5.056, 3.623], [7.68, 8.358, 10.617], [3.28, 4.192, 8.185], [3.762, 4.188, 5.281], [2.124, 6.995, 5.238], [2.163, 0.695, 0.513], [7.572, 10.78, 9.557], [10.438, 7.85, 5.039], [0.258, 8.599, 7.631], [5.224, 7.453, 9.01], [1.523, 0.318, 8.638], [2.103, 3.205, 3.485], [1.647, 3.088, 9.935], [2.944, 1.874, 6.191], [7.152, 7.36, 4.735], [4.426, 10.621, 2.368], [8.191, 2.711, 2.88], [8.358, 10.653, 1.351], [1.596, 10.095, 3.659], [5.83, 0.366, 4.943]], "Si": [[6.295, 7.247, 6.094], [3.618, 3.763, 3.72], [0.453, 10.68, 2.779], [9.78, 1.111, 6.122], [4.393, 9.214, 3.152], [7.235, 1.364, 10.203], [8.636, 5.839, 7.443]], "Ta": [[7.058, 6.776, 2.756], [5.23, 3.226, 8.833], [4.964, 10.112, 6.33], [0.211, 7.55, 9.158], [0.35, 6.245, 4.654], [9.072, 8.959, 0.809], [3.632, 8.283, 9.244], [0.875, 10.542, 10.301]]}}, "run_times": ["melt and quench on the learned potential PET-MAD-S 1.6 (with VASP's single points, to correct its pressure), 6 runs (97 to 102 atoms): 10,014 to 11,877 s each on 4 vCPUs (AMD EPYC).", "r²SCAN+rVV10 relaxation in VASP, 6 runs (97 to 102 atoms): 591 to 5,777 s each on 16 vCPUs (AMD EPYC, Intel Xeon).", "r²SCAN response to a field in VASP, 4 runs (97 to 102 atoms): 2,281 to 3,308 s each on 16 vCPUs (AMD EPYC).", "r²SCAN+rVV10 force constants in VASP, 4 runs (97 to 102 atoms): 894 to 2,264 s each on 16 vCPUs (AMD EPYC, Intel Xeon).", "r²SCAN+rVV10 elastic constants in VASP, 5 runs (97 to 102 atoms): 1,307 to 1,765 s each on 16 vCPUs (AMD EPYC, Intel Xeon).", "HSE06 levels in VASP, 4 runs (97 to 102 atoms): 283 to 408 s each on 16 vCPUs (AMD EPYC, Intel Xeon).", "r²SCAN optical spectrum in VASP, 4 runs (97 to 102 atoms): 798 to 1,266 s each on 16 vCPUs (AMD EPYC, Intel Xeon).", "r²SCAN+rVV10 elastic constants in VASP, with no result: 1,466 s on 16 vCPUs (Intel Xeon)."]}